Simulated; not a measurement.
{"formula": "Rb3AuF7", "space_group": "P4/mbm", "property": "Mössbauer parameters", "of": {"nucleus": "197Au"}, "method": {"name": "r²SCAN", "program": "dft", "known_error": "Those of linear gold(I) were 11 to 38% too small, and those of square-planar gold(III) up to 1.9 mm/s off, most of all where the measured one is near zero. These runs use the DFT code's usual PAW data, as the ground state did."}, "notes": ["The hyperfine field rests on the calculated magnetic order, leaves out its orbital and dipolar parts, which can be as large, and isn't given as a value. It has hardly been tested at this nucleus, and may be several times off.", "Spin–orbit coupling is left out, which can move the gradients at and beside Au. In our tests it moved some heavy elements' by next to nothing, and Bi's in Bi₂Se₃ by over half.", "The gradients are those of the magnetic state, whose order, uneven filling of the orbitals or slight distortion can give a site a gradient or an asymmetry that the structure's symmetry forbids.", "The line was fitted to shifts from −1.47 to +2.45 mm/s, so one outside that range may be further off.", "The remaining notes are on the crystal's structure and ground state.", "r²SCAN can choose the wrong magnetic order, or give one to a crystal that really has none."], "caution": "The crystal's structure or ground state is in some doubt; see the notes after the results.", "values": {"sites": {"Au": {"isomer_shift_mm_per_s": null, "quadrupole_splitting_mm_per_s": 3.48, "Vzz_1e21_V_per_m2": 32.7, "asymmetry": 0.12, "Vzz_axis": "at right angles to c (towards a neighbouring F)", "contact_hyperfine_field_T": null}}}, "structure": {"cell": {"a": 8.059, "c": 6.205}, "sites": [["Rb", "2a", 0, 0, 0], ["Rb", "4h", 0.1831, 0.6831, 0.5], ["Au", "2d", 0, 0.5, 0], ["F", "2b", 0, 0, 0.5], ["F", "4g", 0.168, 0.668, 0], ["F", "8k", 0.3783, 0.8783, 0.2424]], "relaxed_in": "r²SCAN", "starting_structure": "a calculated one from the Alexandria database"}, "ground_state": {"method": "r²SCAN", "program": "dft", "energy_above_hull_meV_per_atom": 23, "magnetic_order": "antiferromagnetic"}, "notes_on_the_results": {"notes": ["The parameters are for atoms at rest. Velocities are for the γ ray of 77.3 keV. The splitting has the sign of eQVzz, for the ground level's tabulated quadrupole moment Q of +547 mb (Stone, IAEA, INDC(NDS)-0833, 2021).", "At Au the isomer shift comes out as −1.60 mm/s.", "At Au the calculation gives a contact hyperfine field of size 99.5 T.", "By Löwdin's projections in the DFT code, Au's d orbitals hold 8.55 electrons, and dxy + dx²−y² − (dxz + dyz)/2 − dz² is +0.45, with z along the axis of Vzz. These counts move charge from anions to cations, so they compare only between sites with like neighbours, and to about 0.03 electron. A positive imbalance makes Vzz more positive, but uneven p orbitals, which aren't counted, often outweigh it.", "The isomer shift is against a source in Pt, from the density at the nucleus by a straight line that is fitted to the measured shifts of 12 sites. It misses those by nearly a fifth of their range, so the shift isn't given as a value.", "The remaining notes are on the crystal's structure and ground state.", "Without a U, the gap in r²SCAN of a compound with moments on an open d shell can be several times too narrow."]}, "run_times": {"this_property": ["r²SCAN single point with electric field gradients (44 atoms, 75 k-points, spin-polarised): 58 s on 16 vCPUs (Intel Xeon).", "r²SCAN single point (44 atoms, 75 k-points, spin-polarised): 32 s on 16 vCPUs (Intel Xeon).", "Together these used 24 vCPU-minutes."]}}